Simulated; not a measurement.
{"formula": "YSc2HfP4", "space_group": "P2/m", "property": "orbital make-up of the electronic states", "method": {"name": "r²SCAN, with Löwdin's projections of the states", "program": "our DFT code", "known_error": "In our tests on 61 crystals, our DFT code and VASP agreed within 0.05 eV on a centre and 1 point on a share nine times in ten, but another choice of orbitals often changes a share by 10 to 60% of itself, and typically moves a centre by 0.1 eV, or by 0.3 for an early metal's d and 0.7 for a metal's p."}, "notes": ["Our DFT code projects the states on free atoms' orbitals, made orthogonal by Löwdin's method, and our own script averages over energy, so counts and shares are approximate.", "A shell's centre is the mean energy of the middle 80% of its filled states, over all its element's atoms, and its marks are the means around their 10% and 90% points. Its count includes its share of the bonds, so a formally empty shell has one too.", "Energies are from the Fermi level, and states are counted down to −17 eV. A shell may have gaps between its marks, so its centre is a mean and needn't be a level. Weight in a distant band can pull a mark far out, and the centre too.", "Densities of states are of both spins, and are converged to about 5%, except beside narrow peaks and in dips. Those at the Fermi level are averaged over about 0.1 eV, so beside a steep edge they take in its tail.", "The rest of the states lies in shells that aren't named, such as most elements' outer s, or in no orbital, as between the atoms. Most metals' empty p shells aren't projected on, so their neighbours' counts and shares take in part of that weight.", "The d shells of Y and Sc are wide enough to take in part of the neighbours' states, so their weight in the filled states and at the Fermi level can be too high.", "These states are calculated without spin–orbit coupling, which would split Hf 5d."], "structure": {"cell": {"a": 6.567, "b": 3.801, "c": 6.601, "beta": 109.36}, "sites": [["Y", "1a", 0, 0, 0], ["Sc", "1e", 0.5, 0.5, 0], ["Sc", "1g", 0.5, 0, 0.5], ["Hf", "1f", 0, 0.5, 0.5], ["P", "2m", 0.2517, 0, 0.7411], ["P", "2n", 0.2585, 0.5, 0.2628]], "relaxed_in": "r²SCAN", "starting_structure": "a calculated one from the Alexandria database"}, "values": {"filled_shells": {"Y 4d": {"electrons_per_atom": 2.2, "centre_eV": null, "lower_mark_eV": null, "upper_mark_eV": -1.5}, "Sc 3d": {"electrons_per_atom": 1.8, "centre_eV": -3.09, "lower_mark_eV": null, "upper_mark_eV": -1.1}, "Hf 5d": {"electrons_per_atom": 2.9, "centre_eV": null, "lower_mark_eV": null, "upper_mark_eV": -1.3}, "P 3p": {"electrons_per_atom": 4.0, "centre_eV": -3.33, "lower_mark_eV": -4.9, "upper_mark_eV": -1.9}}, "states_at_the_fermi_level_per_eV_per_atom": 0.2, "mean_states_per_eV_per_atom_in_ranges_from_the_fermi_level": {"−1.5 to 0 eV": 0.13, "−0.3 to 0 eV": 0.17, "0 to 0.3 eV": 0.26, "0 to 1.5 eV": 0.44}, "shares_at_the_fermi_level_percent": {"Sc 3d": 36, "Hf 5d": 25, "P 3p": 19, "Y 4d": 14, "the rest": 7}, "states_at_the_fermi_level_per_eV_per_atom_of_its_element": {"Y 4d": 0.22, "Sc 3d": 0.29, "Hf 5d": 0.4, "P 3p": 0.075}}, "ground_state": {"method": "r²SCAN", "program": "our DFT code", "energy_above_hull_meV_per_atom": 26, "magnetic_order": "none"}, "notes_on_the_results": {"notes": ["Part of Y 4d lies far down, among the s bands, which pull its lower mark down to −10.3 eV, and can pull its centre too, which comes out at −3.90 eV, so neither is given as a value.", "Part of Hf 5d lies far down, among the s bands, which pull its lower mark down to −9.3 eV, and can pull its centre too, which comes out at −3.81 eV, so neither is given as a value.", "Part of Sc 3d lies far down, among the s bands, which pull its lower mark down to −7.9 eV, so that isn't given as a value.", "Within 1.5 eV of the Fermi level the density of states, per eV and atom and averaged over about 0.1 eV, is highest (0.74) at the upper end of that range. Within 1.5 eV of the Fermi level it is lowest (0.099) at −0.95 eV."]}, "run_times": {"this_property": ["Our DFT code, r²SCAN single point with density of states (8 atoms, 324 k-points, 2,057-point k-mesh for the density of states): 36 s on 16 vCPUs (Intel Xeon)."]}}